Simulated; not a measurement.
{"formula": "Eu2PuMoO6", "space_group": "C2/m", "property": "magnetic ground state among collinear orders", "method": {"name": "r²SCAN+U (U = 2.7 eV on Mo)", "program": "dft", "known_error": "On oxides and halides with a U in our tests, it told rightly whether a magnet has a net moment or is an antiferromagnet in 158 of 184, missed measured ordered moments by 0.3 μB on average, and gave an order to 10 of 11 that really have none."}, "notes": ["The moments are spins alone, and a site's is that within a sphere whose radius is about 0.4 of its atom's shortest bond. That holds only a third to three quarters of a 4d or 5d ion's spin.", "A label such as O2 counts that element's sites, in the structure's order.", "The values with spin–orbit coupling rest on a further run, with no atom moved and the spins started along c. All the others leave it out. A small change in an actinide's spin doesn't show that the coupling matters little.", "The polarisation is averaged over about 0.1 eV.", "r²SCAN can make the volume of a compound of divalent Eu 5% too small.", "A partly filled 5f shell has several states in r²SCAN, and a calculation can end in one that is up to 0.1 eV per atom above the lowest, with another gap and another ranking of the magnetic orders.", "The moments on plutonium are the spins alone, without the orbital moment, which opposes the spin and is usually as large or larger. The real moments on plutonium, and their order, may be quite different, or they may vanish.", "With a U, an order of the d orbitals can distort a crystal far more than it really does."], "caution": "Some of these results are doubtful; see the notes after them.", "values": {"magnetic_order": "ferromagnetic", "kind_of_order_is_decided_in_this_method": true, "net_moment_μB_per_formula_unit": 20.0, "magnetisation_T": 1.64, "site_moments_μB": {"Eu": 6.43, "Pu": 3.63, "Mo": 1.62, "O2": -0.03, "O1": -0.05}, "spin_polarisation_at_fermi_level_percent": 100, "whole_band_gap_of_the_insulating_spin_eV": 4.64, "with_spin_orbit": {"sizes_of_spin_moments_μB": {"Eu": 6.41, "Pu": 3.43, "Mo": 1.63}, "net_spin_moment_μB_per_formula_unit": 19.8}, "without_it_on_the_same_k_points": {"sizes_of_spin_moments_μB": {"Eu": 6.43, "Pu": 3.63, "Mo": 1.62}, "net_spin_moment_μB_per_formula_unit": 20.0}, "list_of_orders": [{"order": "parallel spins", "energy_meV_per_magnetic_atom": 0}, {"order": "spins opposed in none of the Mo–Pu pairs at 4.13 Å, half at 4.15 Å and none of the Pu–Pu pairs at 5.85 Å", "energy_meV_per_magnetic_atom": 11.1}, {"order": "spins opposed in none of the Mo–Pu pairs at 4.13 Å, half at 4.15 Å and all of the Pu–Pu pairs at 5.85 Å", "energy_meV_per_magnetic_atom": 17.5}, {"order": "Eu and Mo opposed to Pu (spins opposed in all of the Mo–Pu pairs at 4.13 Å, all at 4.15 Å and none of the Pu–Pu pairs at 5.85 Å)", "energy_meV_per_magnetic_atom": 24}, {"order": "Eu opposed to Pu and Mo", "energy_meV_per_magnetic_atom": 28}, {"order": "Eu and Pu opposed to Mo (spins opposed in all of the Mo–Pu pairs at 4.13 Å, all at 4.15 Å and none of the Pu–Pu pairs at 5.85 Å)", "energy_meV_per_magnetic_atom": 33}]}, "structure": {"cell": {"a": 10.032, "b": 5.852, "c": 5.877, "beta": 124.59}, "sites": [["Eu", "4i", 0.2467, 0, 0.7194], ["Pu", "2a", 0, 0, 0], ["Mo", "2d", 0, 0.5, 0.5], ["O", "4i", 0.2568, 0, 0.1388], ["O", "8j", 0.0699, 0.2553, 0.3267]], "relaxed_in": "r²SCAN+U (U = 2.7 eV on Mo)", "starting_structure": "a calculated one from the Open Quantum Materials Database"}, "ground_state": {"method": "r²SCAN+U", "program": "dft", "energy_above_hull_meV_per_atom": 57}, "notes_on_the_results": {"notes": ["By their coarse meshes of k-points, the list's energies can be several meV off.", "The crystal's relaxation began in space group I4/m with 10 atoms in the primitive cell, and didn't keep that symmetry.", "One compound that might be among its lowest competing phases, Eu₄Mo₄O₁₁ (from the Materials Project, space group Pbam, with 76 atoms in its primitive cell), went uncalculated, so the energy above the hull may be too low.", "The lowest calculated mixture of competing phases rests on the fitted energy of Mo, with which that metal's compounds are usually off by 0.1 eV for each of its atoms, and seldom by over 0.3. Alloys and other metal-rich compounds of Mo are left out in r²SCAN+U, and one of them might lower the mixture.", "The pairs of Pu and Mo spins that O bridges at over 140° are Mo–O–Pu at 4.13 Å (143°) and 4.15 Å (149°).", "This is the lowest state found from 13 collinear starts. The list's distances and energies, per Eu or Pu or Mo atom, are from rougher runs with fewer k-points, on the structure relaxed from parallel spins. With the two compared states relaxed and with the full k-points, the best other state of short period (spins opposed in none of the Mo–Pu pairs at 4.13 Å, half at 4.15 Å and all of Pu–Pu at 5.85 Å) lies 16.3 meV per Eu or Pu or Mo atom higher. An order that turns over less often, as with two layers up and two down, or unevenly, as with one spin in four, lies closer to parallel spins, at +10.6 meV per Eu or Pu or Mo atom with the full k-points, but isn't counted as the best other state. The list leaves out further states, from +20 up.", "The electrons with a U may settle in several states, and this is the lowest that a search found in this cell. The orbitals with a U have less symmetry than the starting structure, and the atoms were free to follow.", "It is a half-metal, with its gap in the minority spin. r²SCAN puts europium's filled 4f states too high, which often closes a gap, and then makes its magnetic order and spin polarisation unreliable. In that functional the crystal's electrons nearly fill whole bands, so the real one may well be a semiconductor. r²SCAN puts the filled 5f levels of plutonium too high and the empty ones too low, which can close a gap, and then makes its magnetic order and spin polarisation unreliable."]}}